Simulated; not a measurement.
{"title": "Later ligand exchange, on amorphous SiO₂ with 4.1 OH per nm²: first V(NMe₂)₄ binds at O–H and loses NMe₂ as HNMe₂; and in this step the grafted group loses NMe₂ as HNMe₂ to another O–H", "sort": "later ligand exchange", "process": "Steps of this sort occur in a precursor's half-cycle of atomic layer deposition. These molecules and this surface are one of many combinations that were calculated for comparison, and need not be a working process.", "equation": "O–H* + O–V(NMe₂)₃* → (O)₂V(NMe₂)₂* + HNMe₂", "notation": "A star marks what is bound to the surface. The atoms before a grafted atom count the surface's hydrogens that its ligands have taken, and it may be bonded to more. NMe₂ is dimethylamido.", "surface": "amorphous SiO₂ with 4.1 OH per nm², carrying the product of O–H* + V(NMe₂)₄ → O–V(NMe₂)₃* + HNMe₂. Its V atom is bonded to one O of the face's own", "molecules": ["V(NMe₂)₄, tetrakis(dimethylamido)vanadium", "HNMe₂, dimethylamine"], "series": [{"series": "on amorphous SiO₂ with 4.1 OH per nm²: first M(NMe₂)₄ binds at O–H and loses NMe₂ as HNMe₂; and in this step the grafted group loses NMe₂ as HNMe₂ to another O–H", "what_changes": "the central atom M", "here": "V"}, {"series": "on amorphous SiO₂ with 4.1 OH per nm²: first VL₄ binds at O–H and loses L as HL; and in this step the grafted group loses L as HL to another O–H", "what_changes": "the ligand L", "here": "NMe₂"}], "method": {"slab": "The slab was cut from a glass that the learned potential PET-MAD-S 1.6 quenched from the melt, and that r²SCAN+rVV10 relaxed to zero stress. Its lower part is held, and the cut bonds there are capped with H or OH. That potential chose which silanols to condense, and annealed the top, and r²SCAN+rVV10 then chose among several forms. This is one patch of 1.5 nm² of one glass, whose sites differ from each other and from other patches'. It has strained small rings, and hollows about 5 Å deep. The first exchange was kept to silanols with another Si's within 3.2 Å, so that a second is in reach. For this record DFT relaxed all but the 34 held atoms of the slab's 128 (VSi₂₉C₆H₂₉N₃O₆₀), in a periodic cell of 12.05 by 12.04 Å at 91° (1.45 nm²) that is 27.5 Å high.", "dft": "Plane-wave PAW DFT in our DFT code, with a cutoff of 540 eV (around which the plane waves fade out), the Γ point alone, Gaussian smearing of 0.01 eV and a dipole correction. Each gas is one molecule in a box, at the same cutoff. Structures were converged on r²SCAN+rVV10's own forces, to 0.03 eV/Å unless a doubt says otherwise, by our optimiser, in which a learned potential only chooses the next point. Each energy is then a single point with a search for lower electronic states, magnetic ones included. The values in HSE06-D3(BJ), rev-vdW-DF2, RPBE and ωB97M-V are such single points on r²SCAN+rVV10's structures, and not those methods' own minima or saddles. RPBE has no dispersion term, so can put a state that dispersion binds, as it does a large adsorbed molecule, far too high.", "search": "Paths were searched with the potential PET-MAD (PET-MAD-S 1.6, learned from r²SCAN without spin), with D3(BJ) added. From 6 choices of reacting atoms it relaxed 330 poses with the bonds half made, tried to climb from 36 of them to saddles, and drove the bonds from 20 other starts, and found 55 paths, repeats included. A second learned potential made 184 further searches for saddles. 8 of the lowest paths were then tried in DFT. The record gives one that runs downhill from the gas if there is one, and otherwise the lowest, preferring those without side reactions. Each saddle has a negative curvature in DFT, and was followed down on both sides. A lower path, or another reaction altogether, may exist.", "clusters": "A value “on a cluster” is the slab's in ωB97M-V, plus the named method's less ωB97M-V's on C2H15N3O2SiV, which is cut from each structure around the reacting atoms, with H on its 8 cut bonds. A gas is its own cluster. Those runs are our DFT code's, all-electron and scalar-relativistic, with the functionals in x2c-TZVPPall with added diffuse functions, and with no counterpoise correction. CCSD(T) is on restricted Hartree–Fock orbitals, with a frozen core and frozen natural orbitals, in x2c-TZVPPall, and MP2 adds the step to x2c-QZVPPall with diffuse functions, without extrapolating. Whatever the cluster leaves out, such as most of a molecule's binding by dispersion, stays the hybrid's. As a test of the cut, the change from r²SCAN+rVV10 to ωB97M-V in the barrier differs by 0.02 eV between cluster and slab, or 4% of that value.", "zero_point_terms": "They are harmonic, from the vibrations of 16 atoms at and around the reacting bonds, with all the others held. Each is for r²SCAN+rVV10's own states, and needn't suit a method whose value is between others."}, "known_errors": ["This sort of step missed our check against measurements. Against 4 measured apparent activation energies, of silanes with silica's OH and of water with Al–CH₃, with zero-point terms added, r²SCAN+rVV10 was off by 0.27 eV on average (31% of their mean size), and too low in 2. On the same structures the error was 0.26 eV (30%) in HSE06-D3(BJ), 0.28 eV (33%) in rev-vdW-DF2, 0.48 eV (56%) in RPBE. Of 5 differences over 0.3 eV between those cases, r²SCAN+rVV10 had the right sign in 3, and was off by 0.45 eV (55%) on average. One reference was measured in supercritical CO₂, and one is our slope through two measured rates. No barrier of a metal precursor, or on a nitride, was checked. As a rough test of energies, one molecule's ligand exchanges in r²SCAN+rVV10 released this share of a whole cycle's measured heat, which includes the film's condensation: 72% for Al₂O₃.", "In 97 random steps of this kind, searched with one potential, a second search with twice the tries found a path more than 0.1 eV lower, or one with no barrier, in 16, where barriers averaged 0.9 eV. Three slower ones hadn't ended, and neither search can find a mechanism that wasn't among its routes.", "On our structures, mostly of non-metals, VASP's single points repeated 133 of r²SCAN+rVV10's barriers to 0.008 eV on average (1% of their mean size), and 159 reaction energies to 0.012 eV (1%). A finer k-mesh moved such values by under 0.01 eV on average (under 1%), and by 0.17 eV at most.", "Energies are electronic ones, extrapolated to no smearing, with no zero-point, thermal or entropy terms and no spin–orbit coupling. They hold for this slab and coverage, and the slab's size wasn't varied for this case."], "doubts": ["Some of these results are doubtful; see the notes after them."], "reacting_bonds": {"site_and_mechanism": "at an OH bonded to one Si, with that group's own hydrogen", "bonds_to_form": ["H97–N112", "V101–O96"], "bonds_to_break": ["O96–H97"], "bonds_free_to_break_or_stay": ["V101–N112"]}, "outcome": "One saddle was found on the path. The path's largest rise is from the path's end to the products apart.", "values": [{"quantity": "barrier", "definition": "The energy of the saddle less that of the surface before the step. The path itself starts 0.42 eV above the latter, and no barrier between those two was calculated.", "eV": {"r²SCAN+rVV10": 0.51, "CCSD(T) on a cluster": 0.65, "HSE06-D3(BJ)": 0.65, "rev-vdW-DF2": 0.52, "RPBE": 0.52, "ωB97M-V": 0.62}, "agreement": "The slab's 4 methods with dispersion span 0.14 eV, or 27% of r²SCAN+rVV10's value.", "zero_point_term_to_add_eV": {"r²SCAN+rVV10": -0.09}}, {"quantity": "reverse barrier", "definition": "The energy of the saddle less that of the path's end.", "eV": {"r²SCAN+rVV10": 0.56, "CCSD(T) on a cluster": 0.7, "HSE06-D3(BJ)": 0.5, "rev-vdW-DF2": 0.48, "RPBE": 0.28, "ωB97M-V": 0.67}, "agreement": "The slab's 4 methods with dispersion span 0.19 eV, or 34% of r²SCAN+rVV10's value.", "zero_point_term_to_add_eV": {"r²SCAN+rVV10": -0.18}}, {"quantity": "largest rise", "definition": "Each method's own largest rise from one state to a later one, between the reactants and the products, among the states that it calculated. In r²SCAN+rVV10 it's from the path's end to the products apart.", "eV": {"r²SCAN+rVV10": 0.74, "CCSD(T) on a cluster": 0.82, "HSE06-D3(BJ)": 0.75, "rev-vdW-DF2": 0.67, "RPBE": 0.52, "ωB97M-V": 0.7}, "agreement": "The slab's 4 methods with dispersion span 0.08 eV, or 11% of r²SCAN+rVV10's value.", "zero_point_term_to_add_eV": {"r²SCAN+rVV10": -0.11}}, {"quantity": "reaction energy", "definition": "The energy of the products apart less that of the surface before the step. It's negative where the step releases energy. The surface after was relaxed from this path's end, and may not be in its lowest form.", "eV": {"r²SCAN+rVV10": 0.69, "CCSD(T) on a cluster": 0.76, "HSE06-D3(BJ)": 0.75, "rev-vdW-DF2": 0.67, "RPBE": 0.02, "ωB97M-V": 0.65}, "agreement": "The slab's 4 methods with dispersion agree on the sign, and span 0.10 eV, or 14% of r²SCAN+rVV10's value.", "zero_point_term_to_add_eV": {"r²SCAN+rVV10": -0.01}}, {"quantity": "reaction energy to the lowest product found", "definition": "The same equation's energy, to the lowest product of a separate search over sites and conformers, which a learned potential proposed and DFT relaxed. No path to that product was calculated. This case's series take this value. Its route or site, before it relaxed: at an OH bonded to one Si, with that group's own hydrogen. In it O92 is bonded to Si71 and V101; V101 is bonded to N103, N121, O100 and O92.", "eV": {"r²SCAN+rVV10": 0.52, "HSE06-D3(BJ)": 0.48, "rev-vdW-DF2": 0.43, "RPBE": -0.3, "ωB97M-V": 0.44}, "agreement": "The slab's 4 methods with dispersion agree on the sign, and span 0.09 eV, or 17% of r²SCAN+rVV10's value. RPBE, without dispersion, has the opposite sign to r²SCAN+rVV10."}, {"quantity": "reaction energy before anything leaves", "definition": "The energy of the path's end less that of the surface before the step.", "eV": {"r²SCAN+rVV10": -0.05, "CCSD(T) on a cluster": -0.06, "HSE06-D3(BJ)": 0.15, "rev-vdW-DF2": 0.04, "RPBE": 0.23, "ωB97M-V": -0.05}, "agreement": "The slab's 4 methods with dispersion disagree on the sign, and span 0.20 eV. RPBE, without dispersion, has the opposite sign to r²SCAN+rVV10.", "zero_point_term_to_add_eV": {"r²SCAN+rVV10": 0.1}}, {"quantity": "desorption energy of what leaves", "definition": "The energy of the products apart less that of the path's end. It includes the surface's relaxation afterwards, and no barrier to it was searched for.", "eV": {"r²SCAN+rVV10": 0.74, "CCSD(T) on a cluster": 0.82, "HSE06-D3(BJ)": 0.6, "rev-vdW-DF2": 0.63, "RPBE": -0.21, "ωB97M-V": 0.7}, "agreement": "The slab's 4 methods with dispersion agree on the sign, and span 0.14 eV, or 19% of r²SCAN+rVV10's value. RPBE, without dispersion, has the opposite sign to r²SCAN+rVV10.", "zero_point_term_to_add_eV": {"r²SCAN+rVV10": -0.11}}], "rate_constants": {"about": "log₁₀ of rates in s⁻¹ over one saddle at one site, by harmonic transition-state theory. Each takes its method's energies, and r²SCAN+rVV10's quantum vibrations of the atoms that the zero-point terms cover, with those under 50 cm⁻¹ raised to that. The spread is that of the methods with dispersion. It isn't the whole error, since tunnelling, other paths, anharmonic motion and the other atoms' entropy are left out. None is given where a barrier is too low for the theory, or from a molecule that the method binds by under 3kT. They haven't been checked against measurements, and aren't rates of growth or etching.", "tables": [{"of": "From the surface before the step over the saddle. The products lie above this saddle, so the whole step can be far slower.", "rates": [{"celsius": 100, "log10_per_second": {"r²SCAN+rVV10": 6.6, "CCSD(T) on a cluster": 4.7, "HSE06-D3(BJ)": 4.6, "rev-vdW-DF2": 6.4, "RPBE": 6.5, "ωB97M-V": 5.1}, "spread_in_decades": 2.0}, {"celsius": 200, "log10_per_second": {"r²SCAN+rVV10": 7.8, "CCSD(T) on a cluster": 6.3, "HSE06-D3(BJ)": 6.3, "rev-vdW-DF2": 7.6, "RPBE": 7.7, "ωB97M-V": 6.6}, "spread_in_decades": 1.5}, {"celsius": 300, "log10_per_second": {"r²SCAN+rVV10": 8.6, "CCSD(T) on a cluster": 7.4, "HSE06-D3(BJ)": 7.3, "rev-vdW-DF2": 8.5, "RPBE": 8.5, "ωB97M-V": 7.6}, "spread_in_decades": 1.3}, {"celsius": 400, "log10_per_second": {"r²SCAN+rVV10": 9.1, "CCSD(T) on a cluster": 8.1, "HSE06-D3(BJ)": 8.1, "rev-vdW-DF2": 9.0, "RPBE": 9.1, "ωB97M-V": 8.3}, "spread_in_decades": 1.0}]}, {"of": "Backwards from the path's end over the saddle. The molecule can desorb instead, so this doesn't rank gases by how readily they react.", "rates": [{"celsius": 100, "log10_per_second": {"r²SCAN+rVV10": 7.7, "CCSD(T) on a cluster": 5.9, "HSE06-D3(BJ)": 8.6, "rev-vdW-DF2": 8.9, "RPBE": null, "ωB97M-V": 6.3}, "spread_in_decades": 3.0}, {"celsius": 200, "log10_per_second": {"r²SCAN+rVV10": 8.9, "CCSD(T) on a cluster": 7.4, "HSE06-D3(BJ)": 9.6, "rev-vdW-DF2": 9.8, "RPBE": null, "ωB97M-V": 7.8}, "spread_in_decades": 2.4}, {"celsius": 300, "log10_per_second": {"r²SCAN+rVV10": 9.7, "CCSD(T) on a cluster": 8.5, "HSE06-D3(BJ)": 10.2, "rev-vdW-DF2": 10.4, "RPBE": null, "ωB97M-V": 8.7}, "spread_in_decades": 1.9}, {"celsius": 400, "log10_per_second": {"r²SCAN+rVV10": 10.2, "CCSD(T) on a cluster": 9.2, "HSE06-D3(BJ)": 10.7, "rev-vdW-DF2": 10.9, "RPBE": null, "ωB97M-V": 9.4}, "spread_in_decades": 1.7}]}]}, "notes": ["Where two minima follow each other on the path, the saddle between them wasn't located. They can differ in conformation or in bonding."], "states": {"about": "All of these are r²SCAN+rVV10's, unless a key names another method. An atom's number is its place in the cell, and a bonded neighbour is any atom within about 1.3 times the sum of the covalent radii, which at a saddle can be a mere contact. Energies count from the surface before the step, with any arriving gas far away. An imaginary wavenumber is from DFT's curvature along a direction that the optimiser's model gave, so its size is a lower limit. Atoms' moments are Hirshfeld's. A slab's gap and edges are those of the whole thin slab at its k-points, surface states and underside included, so they aren't the material's own. Where a molecule has no bound empty level, its LUMO is a state of its box. The dipole is the whole cell's, and is positive where its positive end is on top.", "in_order": [{"state": "the surface before the step", "is": "a minimum", "energy_eV": 0.0, "lengths_Å": {"H97–N112": 4.25, "V101–O96": 4.21, "O96–H97": 0.98, "V101–N112": 1.83}, "bonded_neighbours_Å": {"O96": "H97 0.98, Si72 1.63", "H97": "O96 0.98", "V101": "N103 1.83, N112 1.83, N121 1.90, O100 1.88", "N112": "C111 1.45, C113 1.45, V101 1.83"}, "bader_charges_e": {"O96": -1.46, "H97": 0.63, "V101": 1.94, "N112": -1.16}, "moments_muB": {"cell": 1.0, "V101": 1.04}, "gap_eV": {"r²SCAN+rVV10": 2.15, "HSE06-D3(BJ)": 3.99}, "band_edges_from_the_vacuum_eV": {"r²SCAN+rVV10": {"highest_filled": -4.62, "lowest_empty": -2.47}, "HSE06-D3(BJ)": {"highest_filled": -6.03, "lowest_empty": -2.04}}, "dipole_e_Å": 0.1}, {"state": "the path's start", "is": "a minimum", "energy_eV": 0.42, "lengths_Å": {"H97–N112": 1.81, "V101–O96": 3.57, "O96–H97": 1.0, "V101–N112": 1.88}}, {"state": "the saddle", "is": "a saddle", "energy_eV": 0.51, "lengths_Å": {"H97–N112": 1.3, "V101–O96": 3.46, "O96–H97": 1.21, "V101–N112": 1.95}, "angles_deg": {"O96–H97–N112": 173, "V101–N112–H97": 98, "H97–O96–V101": 31, "N112–V101–O96": 45}, "imaginary_wavenumber_per_cm": 750, "bonded_neighbours_Å": {"O96": "H97 1.21, Si72 1.59", "H97": "O96 1.21, N112 1.30", "V101": "O100 1.82, N103 1.83, N121 1.83, N112 1.95", "N112": "H97 1.30, C111 1.46, C113 1.47, V101 1.95"}, "bader_charges_e": {"O96": -1.53, "H97": 0.58, "V101": 1.94, "N112": -1.19}, "moments_muB": {"cell": 1.0, "V101": 1.03}, "gap_eV": {"r²SCAN+rVV10": 2.03, "HSE06-D3(BJ)": 3.97}, "dipole_e_Å": 0.47}, {"state": "intermediate 1", "is": "a minimum", "energy_eV": 0.45, "lengths_Å": {"H97–N112": 1.08, "V101–O96": 3.39, "O96–H97": 1.56, "V101–N112": 2.01}}, {"state": "the path's end", "is": "a minimum", "energy_eV": -0.05, "lengths_Å": {"H97–N112": 1.02, "V101–O96": 2.12, "O96–H97": 2.44, "V101–N112": 2.19}, "bonded_neighbours_Å": {"O96": "Si72 1.60, V101 2.12", "H97": "N112 1.02", "V101": "N103 1.83, N121 1.86, N112 2.19, O100 1.85, O96 2.12", "N112": "H97 1.02, C111 1.47, C113 1.48, V101 2.19"}, "bader_charges_e": {"O96": -1.55, "H97": 0.44, "V101": 1.99, "N112": -1.11}, "moments_muB": {"cell": 1.0, "V101": 1.11}, "gap_eV": {"r²SCAN+rVV10": 1.77, "HSE06-D3(BJ)": 3.57}, "dipole_e_Å": 0.57}, {"state": "the surface after the step", "is": "a minimum", "lengths_Å": {"V101–O96": 1.88}, "bonded_neighbours_Å": {"O96": "Si72 1.62, V101 1.88", "V101": "N121 1.82, N103 1.83, O100 1.84, O96 1.88"}, "bader_charges_e": {"O96": -1.48, "V101": 1.98}, "moments_muB": {"cell": 1.0, "V101": 1.02}, "gap_eV": {"r²SCAN+rVV10": 1.86, "HSE06-D3(BJ)": 3.66}, "band_edges_from_the_vacuum_eV": {"r²SCAN+rVV10": {"highest_filled": -4.62, "lowest_empty": -2.76}, "HSE06-D3(BJ)": {"highest_filled": -5.92, "lowest_empty": -2.26}}, "dipole_e_Å": 0.02}, {"state": "the leaving gas", "is": "a molecule of C₂H₇N", "lengths_Å": {"H97–N112": 1.01}, "bonded_neighbours_Å": {"H97": "N112 1.01", "N112": "H97 1.01, C113 1.45, C111 1.45"}, "bader_charges_e": {"H97": 0.34, "N112": -1.03}, "homo_lumo_gap_eV": {"r²SCAN+rVV10": 5.15, "HSE06-D3(BJ)": 5.6}}]}, "structures": {"about": "Positions in Å of the reacting groups and the atoms that hold them, with the vacuum along +z. The slab is periodic in its plane, so two bonded atoms may be printed a cell apart. The minima and saddles are r²SCAN+rVV10's.", "the path's start": "Si72 8.25 6.43 14.76; O96 8.26 5.07 15.63; H97 8.81 4.99 16.47; O100 11.45 5.40 15.90; V101 11.13 5.46 17.72; N103 10.85 7.20 18.22; C111 8.57 4.66 19.08; N112 9.56 4.47 18.03; C113 9.86 3.06 17.82; H114 8.89 4.19 20.02; H115 8.40 5.72 19.27; H116 7.62 4.20 18.79; H117 10.25 2.59 18.74; H118 10.61 2.94 17.03; H119 8.97 2.51 17.50; N121 12.49 4.82 18.79", "the saddle": "Si72 8.23 6.36 14.78; O96 8.29 5.04 15.67; H97 8.87 4.83 16.71; O100 11.49 5.45 15.92; V101 11.06 5.51 17.69; N103 10.70 7.24 18.16; C111 8.46 4.59 18.91; N112 9.43 4.46 17.82; C113 9.86 3.06 17.66; H114 8.89 4.25 19.86; H115 8.15 5.63 19.01; H116 7.58 3.99 18.69; H117 10.33 2.68 18.58; H118 10.57 2.97 16.84; H119 9.00 2.43 17.41; N121 12.28 4.87 18.90", "the path's end": "Si72 8.26 6.43 14.78; O96 8.48 5.20 15.80; H97 7.79 3.79 17.66; O100 11.16 5.40 15.78; V101 10.05 5.11 17.22; N103 9.78 6.73 18.02; C111 8.18 4.30 19.59; N112 8.61 3.83 18.27; C113 9.11 2.44 18.35; H114 9.04 4.38 20.25; H115 7.71 5.28 19.51; H116 7.46 3.60 20.03; H117 9.90 2.40 19.09; H118 9.50 2.12 17.39; H119 8.30 1.76 18.64; N121 11.38 4.47 18.36"}, "notes_on_the_results": {"doubts": ["The path's start lies 0.42 eV above the surface before the step. No path up to it was converged, so a higher saddle may lie there."]}, "run_times": ["search for the lowest product with the learned potential PET-MAD and D3(BJ), 2 runs (128 to 138 atoms): 585 to 1,082 s each on 16 vCPUs (AMD EPYC, Intel Xeon).", "first guesses at the step's saddles with the learned potential PET-MAD and D3(BJ), 2 runs (128 to 138 atoms): 771 to 873 s each on 16 vCPUs (AMD EPYC).", "relaxations with a learned potential, and not DFT, 2 runs (118 to 128 atoms): 8 to 73 s each on one shared H100.", "checks of the proposed structures with the learned potential PET-MAD and D3(BJ), 3 runs (128 to 138 atoms): 67 to 285 s each on 8 vCPUs (Intel Xeon).", "r²SCAN+rVV10 relaxation in our DFT code, with the learned potential PET-MAD choosing the steps, 12 runs (101 to 128 atoms): 30 to 1,245 s each on 16 vCPUs (AMD EPYC, Intel Xeon).", "r²SCAN+rVV10 single point in our DFT code, with a search for lower electronic states, 16 runs (101 to 128 atoms): 40 to 401 s each on 16 vCPUs (AMD EPYC, AMD EPYC 9755, Intel Xeon, Intel Xeon 6975P-C).", "r²SCAN+rVV10 relaxation of a molecule in our DFT code, with the learned potential PET-MAD choosing the steps (37 atoms): 138 s on 16 vCPUs (AMD EPYC).", "r²SCAN+rVV10 single point of a molecule in our DFT code, with a search for lower electronic states (37 atoms): 164 s on 16 vCPUs (Intel Xeon).", "search for the step's paths with the learned potential PET-MAD and D3(BJ) (128 atoms): 6,406 s on 16 vCPUs (AMD EPYC).", "searches for saddles and their ends with a learned potential, and not DFT, 3 runs (128 atoms): 40 to 414 s each on one shared H100.", "turning groups about their bonds, with no energies: 3 s on 4 vCPUs (AMD EPYC).", "r²SCAN+rVV10 search for saddles and their ends in our DFT code, with the learned potential PET-MAD choosing the steps (128 atoms): 9,327 s on 16 vCPUs (Intel Xeon).", "r²SCAN+rVV10 relaxation of a molecule in our DFT code, with the learned potential PET-MAD choosing the steps, 2 runs (10 atoms): 26 to 42 s each on 8 vCPUs (AMD EPYC, Intel Xeon).", "r²SCAN+rVV10 single point of a molecule in our DFT code, with a search for lower electronic states, 2 runs (10 atoms): 25 to 37 s each on 8 vCPUs (AMD EPYC, AMD EPYC 9755).", "rev-vdW-DF2 single point in our DFT code, with a search for lower electronic states, 2 runs (118 to 128 atoms): 70 to 110 s each on 16 vCPUs (AMD EPYC).", "RPBE single point in our DFT code, with a search for lower electronic states, 2 runs (118 to 128 atoms): 54 to 159 s each on 16 vCPUs (AMD EPYC, Intel Xeon).", "HSE06-D3(BJ) single point in our DFT code, with a search for lower electronic states, 2 runs (118 to 128 atoms): 18 to 19 s each on one H100.", "ωB97M-V single point in our DFT code, with a search for lower electronic states, 2 runs (118 to 128 atoms): 43 to 53 s each on one H100.", "rev-vdW-DF2 single point of a molecule in our DFT code, with a search for lower electronic states (10 atoms): 20 s on 8 vCPUs (AMD EPYC).", "RPBE single point of a molecule in our DFT code, with a search for lower electronic states (10 atoms): 13 s on 8 vCPUs (AMD EPYC).", "HSE06-D3(BJ) single point of a molecule in our DFT code, with a search for lower electronic states (10 atoms): 24 s on 8 vCPUs (AMD EPYC).", "ωB97M-V single point of a molecule in our DFT code, with a search for lower electronic states (10 atoms): 57 s on 8 vCPUs (AMD EPYC).", "rev-vdW-DF2 single points on 3 structures in our DFT code, with a search for lower electronic states (128 atoms): 683 s on 16 vCPUs (Intel Xeon).", "RPBE single points on 3 structures in our DFT code, with a search for lower electronic states (128 atoms): 262 s on 16 vCPUs (Intel Xeon).", "HSE06-D3(BJ) single points on 3 structures in our DFT code, with a search for lower electronic states (128 atoms): 54 s on one H100.", "ωB97M-V single points on 3 structures in our DFT code, with a search for lower electronic states (128 atoms): 143 s on one H100.", "r²SCAN+rVV10 force constants by finite differences in our DFT code, 4 runs (118 to 128 atoms): 775 to 2,076 s each on 16 vCPUs (AMD EPYC, Intel Xeon).", "r²SCAN+rVV10 force constants by finite differences in our DFT code (10 atoms): 162 s on 8 vCPUs (AMD EPYC).", "single points of a molecule or a capped cluster in HSE06-D3(BJ), ωB97M-V, r²SCAN+rVV10, in a triple-zeta basis, in our DFT code, 5 runs (10 to 24 atoms): 8 to 261 s each on 8 vCPUs (AMD EPYC, AMD EPYC 9755, Intel Xeon).", "CCSD(T) of a molecule or a capped cluster in a triple-zeta basis, with MP2 in a quadruple-zeta one, in our DFT code, 3 runs (24 atoms): 544 to 1,476 s each on 32 vCPUs (AMD EPYC, Intel Xeon).", "CCSD(T) of a molecule or a capped cluster in a triple-zeta basis, with MP2 in a quadruple-zeta one, in our DFT code (14 atoms): 348 s on 16 vCPUs (AMD EPYC 9755).", "CCSD(T) of a molecule or a capped cluster in a triple-zeta basis, with MP2 in a quadruple-zeta one, in our DFT code (10 atoms): 19 s on 8 vCPUs (Intel Xeon)."]}